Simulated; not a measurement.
{"formula": "Ca2Cu2SbP", "space_group": "P-6m2", "property": "plasma frequency and Fermi velocity", "method": {"name": "r²SCAN", "program": "The DFT code and BoltzTraP2 26.3.1", "known_error": "In our tests on 28 metals, its plasma frequencies missed the measured ones by 13% in the median and were mostly too high, most of all in the magnets Fe and FeSn, at 1.7 and 2.6 times the measured."}, "notes": ["BoltzTraP2 interpolated the bands from 364 irreducible k-points. The sums over the Fermi surface are at 300 K, without spin–orbit coupling. The plasma frequency is Drude's, unscreened. All electrons are taken to have one mean free path λ, which isn't calculated. Correlations that make electrons heavier are left out."], "caution": "Some of these results are doubtful; see the notes after them.", "values": {"plasma_frequency_eV": 0.78, "rms_fermi_velocity_1e5_m_per_s": 2.66, "resistivity_times_mean_free_path_1e-16_ohm_m2": 267, "lowest_plasma_frequency_eV": 0.49, "highest_plasma_frequency_eV": 0.9, "resistivity_times_mean_free_path_along_best_axis_1e-16_ohm_m2": 232, "resistivity_times_mean_free_path_along_worst_axis_1e-16_ohm_m2": 384}, "structure": {"cell": {"a": 4.243, "c": 8.061}, "sites": [["Ca", "2g", 0, 0, 0.2357], ["Cu", "1c", "1/3", "2/3", 0], ["Cu", "1f", "2/3", "1/3", 0.5], ["Sb", "1d", "1/3", "2/3", 0.5], ["P", "1e", "2/3", "1/3", 0]], "relaxed_in": "r²SCAN", "starting_structure": "a calculated one from the Open Quantum Materials Database"}, "ground_state": {"method": "r²SCAN", "program": "dft", "energy_above_hull_meV_per_atom": 64, "magnetic_order": "none"}, "notes_on_the_results": {"notes": ["The plasma frequency is 0.90 eV in the ab plane and 0.49 along c, with a root mean square of 0.78. On their own k-mesh, these sums have 0.069 states per eV and atom at the Fermi level.", "The resistivity times λ is 232 × 10⁻¹⁶ Ω m² in the ab plane and 384 along c, with a harmonic mean of 267.", "In this method it has few carriers, whose number rests on a slight overlap of the bands, so these figures are only rough.", "The remaining notes are on the crystal's structure and ground state.", "The ground state's bands, in r²SCAN, touch or overlap only slightly, and that functional can close a real gap."]}, "run_times": {"this_property": ["r²SCAN single point with band energies, 2 runs (6 atoms, 405 k-points): 18 s (bands at 64 k-points) and 24 s (bands at 150 k-points) on 4 vCPUs (AMD EPYC).", "r²SCAN single point with band energies, 3 runs (6 atoms, 405 k-points): from 8 s (bands at 364 k-points) to 10 s (bands at 320 k-points) on 16 vCPUs (AMD EPYC), summing to 28 s.", "BoltzTraP2, band interpolation and Boltzmann transport, 3 runs (6 atoms, 4 bands): from 4 s (64 irreducible k-points) to 4 s (364 irreducible k-points) on 4 vCPUs (Intel Xeon), summing to 12 s.", "Together these used 11 vCPU-minutes."]}}